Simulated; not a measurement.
{"formula": "Sr3HfV2O9", "space_group": "C2", "property": "relaxed structure and formation energy", "method": {"name": "r²SCAN+U (U = 1 eV on V)", "program": "dft", "known_error": "On oxides and halides with a U in our tests, it missed measured formation enthalpies by 0.03 eV per atom and volumes by 1% on average. Its competing phases and elements may have used one too. Put on one zero, their energies agreed within 0.13 meV per atom in nine of ten, but about one magnetic run in fifty ended in another state."}, "notes": ["A learned potential took the relaxation's first steps, and DFT finished it. No distortion of lower symmetry was looked for, except any that an order of spins or orbitals brings, so the crystal may be unstable against one.", "The values with spin–orbit coupling rest on a further run, with no atom moved and the spins started along c. All the others leave it out.", "The hull is built from a list of measured and predicted phases of these elements, in the same method. Most of those were relaxed by a learned potential and then loosely by DFT, which in a few left the potential's cell as it was.", "The energies of the metals with a U, and of O₂, F₂ and Cl₂, each have a shift that is fitted to measured formation enthalpies.", "A label such as Sr1 counts that element's sites, in the structure's order.", "The formation energy is relative to fcc Sr (ferromagnetic in r²SCAN, unlike the real metal; the moments lower that metal by about 8 meV per Sr atom), hcp Hf, V's fitted energy and O₂'s fitted energy.", "Our list of phases has no other structure of this formula, so none was compared.", "Its gap is called direct or indirect in the zone of the magnetic cell, which is twice as large as the crystal's primitive cell and folds its bands.", "In our tests on six oxides and oxyhalides of Ti or V with one d electron, the gap in r²SCAN with a U was 0.1 to 0.7 eV too narrow in three, but about 0.8 too wide in the three whose measured gaps are only 0.1 to 0.2 eV.", "r²SCAN+U can choose the wrong magnetic order, or give one to a crystal that really has none.", "A U can give moments to a compound with one d electron that really has none, as it does the metal SrVO₃, and VO₂, whose ions really pair.", "With a U, an order of the d orbitals can distort a crystal far more than it really does."], "caution": "Some of these results are doubtful; see the notes after them.", "structure": {"cell": {"a": 9.714, "b": 5.549, "c": 6.838, "beta": 90.98}, "sites": [["Sr", "2a", 0, 0, 0], ["Sr", "4c", 0.1658, 0.5008, 0.3278], ["Hf", "2b", 0, 0.0014, 0.5], ["V", "4c", 0.1664, 0.5032, 0.8401], ["O", "2a", 0, 0.4882, 0], ["O", "4c", 0.0863, 0.7483, 0.6791], ["O", "4c", 0.0892, 0.2658, 0.6732], ["O", "4c", 0.1697, 0.0034, 0.3262], ["O", "4c", 0.2499, 0.718, 0.0044]], "relaxed_in": "r²SCAN+U (U = 1 eV on V)", "before_relaxation": {"source": "a calculated one from the Alexandria database", "space_group": "P-3m1", "cell": {"a": 5.657, "c": 6.865}, "sites": [["Sr", "1a", 0, 0, 0], ["Sr", "2d", "1/3", "2/3", 0.3215], ["Hf", "1b", 0, 0, 0.5], ["V", "2d", "1/3", "2/3", 0.8377], ["O", "3e", 0.5, 0, 0], ["O", "6i", 0.1705, 0.8295, 0.6756]]}}, "values": {"formation_energy_eV_per_atom": -3.195, "energy_above_hull_meV_per_atom": 19, "band_gap_eV": 0.75, "gap_is_direct": false, "least_direct_gap_eV": 0.83, "density_g_per_cm3": 6.19, "volume_Å3_per_atom": 12.29, "magnetic_order": "antiferromagnetic", "kind_of_order_is_decided_in_this_method": true, "net_moment_μB_per_formula_unit": 0.0, "formation_energy_with_spin_orbit_eV_per_atom": -3.195, "band_gap_with_spin_orbit_eV": 0.75, "dimensions_of_bonding": 3, "is_polar": true, "nearest_neighbours_Å": {"V–O": 1.82, "Hf–O": 2.03, "Sr–O": 2.66}, "neighbours": {"Sr1 and Sr2": "12 O at 2.66 to 2.89 Å [SrO₁₂ cuboctahedron]", "Hf": "6 O (2 at 2.03, 2 at 2.05 and 2 at 2.07 Å) [HfO₆ octahedron]", "V": "6 O at 1.82 to 2.07 Å [VO₆ octahedron, uneven bonds, angles 86 to 94°]", "O1": "2 V at 1.97 Å (175° apart) and 4 Sr (1 at 2.71, 2 at 2.74 and 1 at 2.84 Å)", "O2, O3 and O4": "1 V at 1.89 to 1.97 Å, 1 Hf at 2.03 to 2.07 Å (V–O–Hf 178 to 180°) and 4 Sr at 2.74 to 2.88 Å", "O5": "2 V at 1.82 and 2.07 Å (171° apart) and 4 Sr (1 at 2.66, 1 at 2.71 and 2 at 2.89 Å)"}, "shortest_distances_of_other_pairs_Å": {"Sr–V": 3.34, "Sr–Hf": 3.42, "V–V": 3.87, "Sr–Sr": 3.89, "Hf–V": 3.94}, "lowest_mixture_of_other_formulas": [{"formula": "SrVO3", "space_group": "Cmmm", "share_of_atoms": 0.667, "formation_energy_eV_per_atom": -2.951, "structure_is_by_analogy": true}, {"formula": "SrHfO3", "space_group": "Pnma", "share_of_atoms": 0.333, "formation_energy_eV_per_atom": -3.741, "structure_is_from": "the Materials Project"}], "energy_above_that_mixture_meV_per_atom": 19}, "notes_on_the_results": {"notes": ["The crystal's relaxation began in space group P-3m1 with 15 atoms in the primitive cell, and didn't keep that symmetry.", "Through its 12 O, Sr1 shares faces with 6 Sr, 2 Hf and 6 V, and corners with 12 Sr. Through its 12 O, Sr2 shares faces with 6 Sr, 3 Hf and 5 V, and corners with 12 Sr. Through its 6 O, Hf shares faces with 8 Sr, and corners with 6 V. Through its 6 O, V shares faces with 8 Sr, and corners with 3 Hf and 3 V (V–O–V 171 to 175°).", "Occupations of the d shells' natural orbitals, out of 1 for each spin, with U = 1 eV on V: V, majority 0.96, 0.36, 0.29, 0.26, 0.23 and minority 0.32, 0.28, 0.20, 0.19, 0.13.", "The electrons with a U may settle in several states, and this is the lowest that a search found in this cell. The orbitals with a U have less symmetry than the starting structure, and the atoms were free to follow."]}, "run_times": {"relaxation_and_ground_state": ["The learned potential PET-OMat, first guess at the structure, which DFT may not use (15 atoms): 11 s on 4 vCPUs (Intel Xeon).", "r²SCAN+U single point, 9 runs: from 18 s (15 atoms, 120 k-points, light settings) to 48 s (15 atoms, 4×4×4 k-mesh, spin-polarised) on 4 vCPUs (AMD EPYC), summing to 5.2 min.", "r²SCAN+U single point, 14 runs (spin-polarised): from 14 s (15 atoms, 120 k-points, light settings) to 83 s (30 atoms, 120 k-points) on 16 vCPUs (AMD EPYC), summing to 8.3 min.", "r²SCAN+U search for the lowest filling of the orbitals, 3 runs (spin-polarised, light settings): from 24 s (30 atoms, 8 k-points) to 6.5 min (15 atoms, 18 k-points) on 4 vCPUs (AMD EPYC), summing to 8.6 min.", "r²SCAN+U relaxation, 3 runs (spin-polarised): from 47 s (15 atoms, 90 k-points, 9 steps) to 3.1 min (30 atoms, 120 k-points, 8 steps) on 16 vCPUs (AMD EPYC), summing to 6.3 min.", "r²SCAN+U single point with band energies, 4 runs (30 atoms, spin-polarised): from 36 s (36 k-points, bands at 13 k-points) to 3.2 min (120 k-points, bands at 120 k-points) on 16 vCPUs (AMD EPYC), summing to 7.3 min.", "r²SCAN+U+SOC single point with band energies (30 atoms, 36 k-points, bands at 13 k-points): 4.6 min on 16 vCPUs (AMD EPYC).", "Together these used 8.0 vCPU-hours."]}}